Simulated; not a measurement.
{"formula": "NbFeAs", "space_group": "Pnma", "property": "magnetic ground state among collinear orders", "method": {"name": "r²SCAN", "program": "dft", "known_error": "On metals of V to Ni other than oxides and halides in our tests, it told rightly whether a magnet has a net moment or is an antiferromagnet in 82 of 96, made strong magnets' net moments 14% too large on average, and gave moments to 13 of 22 that have no magnetic order. Its competing phases and elements may have used one too. Put on one zero, their energies agreed within 0.13 meV per atom in nine of ten, but about one magnetic run in fifty ended in another state."}, "notes": ["The moments are spins alone, and a site's is that within a sphere whose radius is about 0.4 of its atom's shortest bond.", "r²SCAN puts the magnetic metals Cr, Fe and Co too low in energy beside many of their compounds, so one that has been made can seem unstable, most of all where that element is among its competing phases.", "r²SCAN can give a metal moments that are too large, or that the real one lacks, and can choose the wrong order."], "caution": "Some of these results are doubtful; see the notes after them.", "values": {"magnetic_order": "antiferromagnetic", "kind_of_order_is_decided_in_this_method": true, "net_moment_μB_per_formula_unit": 0.0, "site_moments_μB": {"Nb": [0.13, -0.13, 0.08, -0.08], "Fe": [2.6, -2.6, 2.46, -2.46]}, "list_of_orders": [{"order": "the ground state's order (spins opposed in none of the Fe–Fe pairs at 2.63 Å, half at 4.37 Å and half at 5.73 Å)", "energy_meV_per_magnetic_atom": -29}, {"order": "spins opposed in none of the Fe–Fe pairs at 2.63 Å, all at 4.37 Å and all at 5.73 Å", "energy_meV_per_magnetic_atom": -21}, {"order": "parallel spins", "energy_meV_per_magnetic_atom": 0}, {"order": "spins opposed in half of the Fe–Fe pairs at 2.63 Å, half at 4.37 Å and half at 5.73 Å", "energy_meV_per_magnetic_atom": 32}, {"order": "spins opposed in all of the Fe–Fe pairs at 2.63 Å, all at 4.37 Å and all at 5.73 Å", "energy_meV_per_magnetic_atom": 101}]}, "structure": {"cell": {"a": 6.429, "b": 3.578, "c": 7.654}, "sites": [["Nb", "4c", 0.0412, 0.25, 0.1642], ["Fe", "4c", 0.1305, 0.25, 0.556], ["As", "4c", 0.2586, 0.25, 0.8618]], "relaxed_in": "r²SCAN", "starting_structure": "a calculated one from the Open Quantum Materials Database"}, "ground_state": {"method": "r²SCAN", "program": "dft", "energy_above_hull_meV_per_atom": 135}, "notes_on_the_results": {"notes": ["By their coarse meshes of k-points, the list's energies can be several meV off.", "Another structure of this formula, one built by analogy with a form of NbFeSb, in space group F-43m, lies 56 meV per atom below the crystal.", "Spins are parallel out to 3.58 Å, and opposed in half of the Fe–Fe pairs at 4.38 Å and in half at 4.50 Å.", "This is the lowest state found from 18 collinear starts. The list's distances and energies, per Fe, are from rougher runs with fewer k-points, on the structure relaxed from parallel spins. With the two compared states relaxed and with the full k-points, this state lies 34 meV per Fe below parallel spins. The list leaves out further states, from +33 up.", "In its magnetic order, a distortion strains the crystal by up to 0.4% and shifts atoms by up to 0.02 Å, which is averaged out in the structure that is given."]}}